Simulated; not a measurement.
{"material": "amorphous SiO₂/largely crystalline HfO₂ with an oxide layer of 75% Dy and 25% Na", "family": "dipole layers between amorphous silica and largely crystalline hafnia", "design": {"dopant": "Na", "codopant": "Dy", "share": 75}, "added_cations_1e14_per_cm2": {"Dy": 5.44, "Na": 1.81}, "method": "Learned potentials made this structure. NEP89 quenched the two films, and PET-MAD relaxed them, and then, with every mass set to 25 u, melted the middle of the stack at 5000 K, held it at 3200 K for 4.5 ps, cooled it to 1400 K in 9 ps and then to 100 K, and relaxed it. r²SCAN in our DFT code at 500 eV (PAW, Γ point, dipole correction) then relaxed it for up to 12 steps, towards 0.12 eV/Å. Atoms tagged 0 stayed where the potentials put them, and those tagged 2 moved as one body. The undoped stacks' and crystalline oxides' values were calculated beforehand in our DFT code, with the same PAW files. A threshold shift is the vacuum step of a blank, which is the same stack with a layer of HfO₂, less this stack's. The learned potential is poor for open 4f shells, so it melted Y in place of Dy, and only the DFT relaxation tells the two apart. There Dy is trivalent, with its 4f electrons held in the core, so their levels are left out of the gap.", "check_against_measurements": "This method missed its check: for six elements, differences between mean shifts were 0.32 V off, where 0.25 was allowed and predicting no change gives 0.44. That supports a large change's direction, and not its size. The other quantities are unchecked. Measured with Dy alone, in other stacks: about −0.25 V from a 1 nm cap, of which an unknown share reached the interface (Van Elshocht et al., Journal of Vacuum Science and Technology B 27, 209, 2009). No measured shift was compared for Na.", "limits": "There is no silicon channel, gate metal or fixed charge, and the layer was put at the interface by hand. The potentials have no explicit long-range electrostatics. PET-MAD's energies favour large dipoles more than r²SCAN's do, so it probably exaggerates differences between layers. The slab's free faces can set its gap. The melt's height is fixed by an assumed volume for each oxide, which the added thickness mostly repeats.", "note": "This is one small glass. Its step scatters from glass to glass by 0.6 to 1.2 V, depending on the layer, so only the mean of many is a prediction. A state's shares are as our DFT code divides it among the atoms, and another division would give other shares.", "caution": "Some of these results are doubtful; see the notes after them.", "zero_of_the_shifts": "The blank only adds HfO₂ to HfO₂, which should shift nothing, yet its vacuum step lies 0.26 ± 0.05 V from that of the stack with no layer, for an unknown cause. So the zero of these shifts is unsure by about that much, and those from the blank were mostly more negative than the measured ones.", "threshold_shift_of_all_cells_V": {"mean": -0.84, "standard_error": 0.089, "cells": 127, "mean_from_the_stack_with_no_layer": -0.579}, "r2SCAN": {"vacuum_step_hafnia_less_silica_eV": -0.823, "slab_gap_eV": 4.323, "highest_filled_state_shares": {"O": 0.95, "Si": 0.0, "Hf": 0.03, "Dy": 0.01, "Na": 0.0}, "lowest_empty_state_shares": {"O": 0.48, "Si": 0.01, "Hf": 0.42, "Dy": 0.08, "Na": 0.01}, "threshold_shift_V": -0.542, "largest_force_left_eV_per_angstrom": 0.066, "dopants": {"Dy": {"effective_coordination_number": 5.12, "oxygen_bond_angstrom": 2.226, "share_of_its_oxygens_on_Si": 0.24, "share_of_its_oxygens_on_Hf": 0.8}, "Na": {"effective_coordination_number": 3.48, "oxygen_bond_angstrom": 2.355, "share_of_its_oxygens_on_Si": 0.57, "share_of_its_oxygens_on_Hf": 0.43}}, "Si_O_Si_bridges": 44, "oxygens_on_one_Si": 8, "O_O_bonds": 0}, "structure_from_the_learned_potentials": {"cell_angstrom": [10.5, 10.5, 29.0], "elements": "O O O O O Si Si O Si Si Si Si O O O O O O Si O O O Si O Si Si O Si Si O O O O O O Si O O O O Si O O O O Si Si Si O O O Si Si Si O O O O O O O Si O O O Si O O Si Si O O Hf O O O Hf Hf O O O O Hf O O Hf O O Hf O Hf O O O Hf O O O O O Hf Hf O O O O O O O Hf O O O O O O O Hf Hf Hf Hf O O O O O Hf O O Hf Hf O O Hf Hf O O Hf Hf O Hf Hf O O Dy Dy Dy O O Na O Dy Dy Dy Na O O O O O O O", "tags": "000111011101001011000011101100111010001100010100101011000010011110001111122112112121112111222211122221122222211211121122211122222212112112111221111111111111111111", "positions_angstrom": [[0.65, 7.372, 8.667], [7.923, 1.244, 8.896], [8.606, 9.774, 5.883], [2.407, 3.02, 13.161], [2.369, 9.487, 10.936], [7.891, 6.597, 10.049], [7.054, 9.508, 6.325], [6.707, 6.744, 11.17], [8.199, 2.805, 9.232], [5.516, 5.993, 11.984], [3.577, 5.791, 7.258], [4.122, 9.687, 13.489], [9.646, 9.429, 8.19], [1.666, 3.479, 5.331], [8.891, 7.84, 10.178], [0.365, 2.667, 7.429], [0.078, 4.544, 12.302], [0.8, 8.449, 12.952], [6.63, 6.561, 7.061], [2.725, 1.775, 6.952], [2.504, 6.864, 6.659], [7.392, 6.573, 8.505], [2.403, 2.78, 11.577], [1.385, 1.493, 11.292], [6.776, 3.281, 11.737], [6.426, 0.661, 8.633], [5.575, 0.486, 9.977], [9.397, 4.126, 11.37], [10.016, 9.482, 6.622], [9.395, 3.806, 5.558], [9.513, 2.976, 10.177], [8.759, 5.325, 10.47], [4.269, 0.103, 12.196], [0.58, 0.2, 6.439], [6.107, 1.885, 12.207], [1.262, 1.297, 7.442], [8.175, 3.65, 7.871], [7.003, 2.709, 5.632], [6.881, 3.286, 10.117], [1.958, 6.858, 11.088], [0.353, 3.848, 6.282], [1.536, 0.612, 8.871], [5.041, 6.431, 7.35], [3.85, 2.303, 10.943], [3.737, 4.37, 6.512], [10.287, 8.183, 14.222], [5.783, 1.675, 5.941], [3.136, 2.977, 5.947], [8.223, 3.53, 12.374], [4.432, 2.27, 5.214], [3.524, 0.036, 14.718], [7.929, 3.869, 6.284], [2.801, 5.626, 10.339], [1.333, 0.13, 10.397], [6.676, 9.743, 7.898], [6.801, 7.912, 6.156], [5.627, 1.62, 7.575], [6.175, 0.134, 5.499], [3.352, 8.332, 13.006], [0.434, 5.36, 6.899], [0.163, 8.031, 6.206], [10.118, 8.502, 9.395], [0.027, 9.667, 10.465], [4.261, 5.971, 10.98], [5.498, 6.648, 13.495], [0.928, 6.899, 7.112], [2.892, 5.455, 8.689], [7.207, 5.324, 6.174], [4.952, 1.182, 11.277], [2.087, 8.24, 11.968], [2.201, 4.189, 10.771], [0.167, 6.779, 14.966], [0.126, 3.441, 17.462], [1.588, 10.5, 21.773], [10.332, 8.105, 23.783], [6.861, 6.434, 20.064], [6.712, 3.389, 16.813], [3.335, 1.416, 22.257], [3.339, 6.718, 20.149], [9.89, 3.608, 19.528], [6.836, 0.046, 23.728], [4.548, 0.816, 17.85], [10.333, 6.665, 22.26], [6.771, 6.608, 15.754], [7.323, 5.178, 17.83], [8.726, 5.321, 19.431], [5.083, 7.779, 21.97], [4.362, 7.979, 16.396], [1.482, 0.2, 19.506], [5.405, 3.288, 18.212], [5.084, 9.252, 23.358], [8.595, 5.251, 21.774], [3.334, 0.047, 23.729], [8.581, 7.777, 21.972], [4.989, 0.03, 19.603], [5.677, 8.8, 18.691], [0.386, 3.142, 15.529], [6.83, 8.105, 23.786], [5.084, 2.531, 21.966], [6.836, 5.296, 23.729], [5.084, 4.002, 23.357], [1.835, 5.459, 19.596], [1.951, 6.873, 18.008], [10.337, 5.296, 23.733], [3.334, 5.297, 23.731], [3.335, 8.107, 23.784], [8.595, 10.499, 21.774], [1.586, 5.249, 21.774], [10.336, 0.045, 23.731], [3.686, 7.741, 18.39], [7.309, 3.76, 19.934], [8.585, 2.528, 21.971], [1.875, 4.234, 17.973], [8.598, 7.593, 18.352], [5.473, 4.238, 15.549], [1.584, 7.778, 21.973], [10.419, 6.408, 20.138], [4.642, 6.073, 15.468], [3.333, 6.667, 22.259], [6.832, 6.666, 22.26], [1.585, 9.252, 23.359], [2.99, 5.482, 14.786], [4.955, 6.097, 18.001], [9.96, 5.343, 17.617], [5.089, 0.004, 21.773], [10.336, 2.855, 23.781], [8.585, 9.251, 23.359], [6.833, 2.856, 23.782], [1.587, 2.528, 21.969], [1.587, 4.001, 23.358], [8.461, 2.059, 19.507], [3.337, 2.856, 23.783], [8.336, 0.176, 18.46], [5.521, 4.819, 19.635], [6.834, 1.418, 22.258], [0.381, 9.211, 18.767], [10.182, 1.006, 20.201], [8.588, 4.001, 23.358], [6.754, 7.246, 17.694], [6.682, 1.15, 20.163], [7.01, 7.984, 14.383], [10.336, 1.415, 22.257], [5.086, 5.252, 21.772], [3.317, 1.285, 20.147], [0.046, 7.441, 17.187], [1.071, 4.708, 14.187], [5.225, 10.227, 16.162], [7.219, 9.074, 16.147], [5.651, 9.373, 13.968], [4.536, 3.069, 13.903], [8.773, 8.133, 13.6], [9.025, 9.215, 19.831], [3.319, 2.653, 18.393], [8.589, 0.357, 16.415], [1.598, 1.292, 14.552], [5.77, 4.415, 12.29], [8.636, 2.555, 17.462], [1.313, 1.577, 18.056], [6.714, 1.475, 15.97], [3.154, 9.428, 19.313], [10.227, 9.3, 15.45], [3.544, 4.207, 19.881]]}, "structure_after_r2SCAN": {"cell_angstrom": [10.5, 10.5, 29.0], "elements": "O O O O O Si Si O Si Si Si Si O O O O O O Si O O O Si O Si Si O Si Si O O O O O O Si O O O O Si O O O O Si Si Si O O O Si Si Si O O O O O O O Si O O O Si O O Si Si O O Hf O O O Hf Hf O O O O Hf O O Hf O O Hf O Hf O O O Hf O O O O O Hf Hf O O O O O O O Hf O O O O O O O Hf Hf Hf Hf O O O O O Hf O O Hf Hf O O Hf Hf O O Hf Hf O Hf Hf O O Dy Dy Dy O O Na O Dy Dy Dy Na O O O O O O O", "tags": "000111011101001011000011101100111010001100010100101011000010011110001111122112112121112111222211122221122222211211121122211122222212112112111221111111111111111111", "positions_angstrom": [[0.65, 7.372, 8.667], [7.923, 1.244, 8.896], [8.606, 9.774, 5.883], [2.616, 2.801, 13.076], [2.505, 9.375, 10.773], [7.965, 6.528, 10.028], [7.054, 9.508, 6.325], [6.798, 6.56, 11.173], [8.238, 2.793, 9.218], [5.573, 5.808, 11.938], [3.577, 5.791, 7.258], [4.42, 9.396, 13.369], [9.646, 9.429, 8.19], [1.666, 3.479, 5.331], [8.877, 7.837, 10.162], [0.365, 2.667, 7.429], [0.213, 4.361, 12.291], [1.092, 8.387, 12.877], [6.63, 6.561, 7.061], [2.725, 1.775, 6.952], [2.504, 6.864, 6.659], [7.392, 6.573, 8.505], [2.536, 2.624, 11.499], [1.491, 1.352, 11.294], [6.848, 3.185, 11.714], [6.426, 0.661, 8.633], [5.624, 0.337, 9.968], [9.498, 4.075, 11.351], [10.016, 9.482, 6.622], [9.395, 3.806, 5.558], [9.561, 2.926, 10.15], [8.93, 5.311, 10.431], [4.341, 0.054, 12.258], [0.58, 0.2, 6.439], [6.257, 1.739, 12.14], [1.262, 1.297, 7.442], [8.175, 3.65, 7.871], [7.003, 2.709, 5.632], [6.936, 3.283, 10.099], [2.028, 6.727, 11.021], [0.353, 3.848, 6.282], [1.536, 0.612, 8.871], [5.041, 6.431, 7.35], [3.964, 2.154, 10.837], [3.737, 4.37, 6.512], [10.619, 7.881, 14.098], [5.783, 1.675, 5.941], [3.136, 2.977, 5.947], [8.277, 3.535, 12.342], [4.432, 2.27, 5.214], [3.831, -0.435, 14.706], [7.929, 3.869, 6.284], [2.867, 5.5, 10.318], [1.42, 0.026, 10.361], [6.676, 9.743, 7.898], [6.801, 7.912, 6.156], [5.627, 1.62, 7.575], [6.175, 0.134, 5.499], [3.65, 8.115, 12.722], [0.434, 5.36, 6.899], [0.163, 8.031, 6.206], [10.118, 8.485, 9.389], [0.104, 9.591, 10.477], [4.338, 5.842, 10.919], [5.632, 6.388, 13.46], [0.928, 6.899, 7.112], [2.892, 5.455, 8.689], [7.207, 5.324, 6.174], [5.048, 1.055, 11.268], [2.293, 8.124, 11.82], [2.305, 4.04, 10.718], [0.634, 6.496, 14.794], [0.607, 2.84, 17.272], [2.087, 9.844, 21.553], [10.831, 7.45, 23.563], [7.349, 5.816, 19.837], [7.181, 2.897, 16.543], [3.834, 0.761, 22.037], [3.875, 6.092, 19.924], [10.355, 3.006, 19.3], [7.336, -0.609, 23.508], [5.106, 0.288, 17.716], [10.832, 6.009, 22.04], [7.19, 6.166, 15.512], [7.846, 4.646, 17.563], [9.21, 4.729, 19.204], [5.583, 7.124, 21.75], [4.795, 7.514, 16.225], [1.964, -0.388, 19.296], [5.845, 2.8, 17.913], [5.584, 8.597, 23.138], [9.094, 4.596, 21.554], [3.833, -0.608, 23.51], [9.08, 7.122, 21.752], [5.495, -0.584, 19.418], [6.179, 8.197, 18.532], [0.734, 2.636, 15.325], [7.33, 7.45, 23.566], [5.583, 1.875, 21.746], [7.335, 4.64, 23.509], [5.584, 3.347, 23.137], [2.326, 4.864, 19.37], [2.447, 6.283, 17.807], [10.836, 4.641, 23.513], [3.834, 4.642, 23.511], [3.834, 7.452, 23.564], [9.094, 9.844, 21.554], [2.086, 4.594, 21.554], [10.836, -0.61, 23.511], [4.163, 7.176, 18.2], [7.761, 3.162, 19.658], [9.084, 1.873, 21.751], [2.36, 3.635, 17.766], [9.082, 7.036, 18.137], [5.976, 3.784, 15.287], [2.083, 7.122, 21.753], [10.919, 5.78, 19.909], [5.038, 5.571, 15.385], [3.832, 6.012, 22.039], [7.331, 6.011, 22.04], [2.084, 8.597, 23.139], [3.363, 4.932, 14.788], [5.438, 5.54, 17.73], [10.478, 4.775, 17.392], [5.588, -0.652, 21.553], [10.835, 2.2, 23.561], [9.084, 8.596, 23.139], [7.332, 2.201, 23.562], [2.086, 1.872, 21.749], [2.086, 3.346, 23.138], [8.927, 1.468, 19.274], [3.836, 2.2, 23.563], [8.831, -0.39, 18.224], [5.981, 4.243, 19.403], [7.333, 0.763, 22.038], [0.883, 8.597, 18.591], [10.661, 0.389, 19.977], [9.087, 3.346, 23.138], [7.247, 6.688, 17.476], [7.192, 0.516, 19.954], [7.315, 7.596, 14.177], [10.835, 0.759, 22.037], [5.585, 4.597, 21.552], [3.797, 0.676, 19.938], [0.532, 6.901, 17.042], [1.36, 4.344, 14.145], [5.623, 9.746, 15.983], [7.59, 8.636, 15.894], [5.982, 9.058, 13.694], [4.669, 2.733, 13.877], [9.12, 7.682, 13.468], [9.502, 8.661, 19.609], [3.808, 2.053, 18.204], [8.984, -0.1, 16.17], [1.865, 0.82, 14.329], [5.743, 4.221, 12.232], [9.091, 1.996, 17.236], [1.792, 0.99, 17.845], [7.105, 0.998, 15.736], [3.638, 8.854, 19.084], [10.546, 8.984, 15.303], [4.029, 3.6, 19.672]]}, "notes_on_the_results": {"known_limit": "Where our DFT code holds a lanthanide's 4f shell in the core, it uses pslibrary's PAW files with an added f projector. That projector was set by agreement with VASP, so a repeat in VASP isn't wholly independent. "}, "run_times": ["melt and quench of 2 cells with the learned potential PET-MAD, 64 runs (162 atoms): 2,286 to 7,151 s each on 4 vCPUs (AMD EPYC, Intel Xeon).", "r²SCAN relaxation in our DFT code, 127 runs (162 atoms): 120 to 1,140 s each on 16 vCPUs (AMD EPYC, Intel Xeon).", "HSE06 single point in our DFT code, 4 runs (162 atoms): 818 to 1,476 s each on 16 vCPUs (Intel Xeon)."]}